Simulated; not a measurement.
{"formula": "Zr2Mo3Ir", "space_group": "P6_3/mmc", "property": "plasma frequency and Fermi velocity", "method": {"name": "r²SCAN", "program": "The DFT code and BoltzTraP2 26.3.1", "known_error": "In our tests on 28 metals, its plasma frequencies missed the measured ones by 13% in the median and were mostly too high, most of all in the magnets Fe and FeSn, at 1.7 and 2.6 times the measured."}, "notes": ["BoltzTraP2 interpolated the bands from 216 irreducible k-points. The sums over the Fermi surface are at 300 K, without spin–orbit coupling. The plasma frequency is Drude's, unscreened. All electrons are taken to have one mean free path λ, which isn't calculated. Correlations that make electrons heavier are left out."], "structure": {"cell": {"a": 5.214, "c": 9.043}, "sites": [["Zr", "4f", "1/3", "2/3", 0.0592], ["Mo", "6h", 0.8292, 0.6584, 0.25], ["Ir", "2a", 0, 0, 0]], "relaxed_in": "r²SCAN", "starting_structure": "a calculated one, made by putting other elements into a structure from the Materials Project or the Crystallography Open Database and relaxing it with the learned potential PET-OMat"}, "values": {"plasma_frequency_eV": 4.11, "rms_fermi_velocity_1e5_m_per_s": 3.69, "resistivity_times_mean_free_path_1e-16_ohm_m2": 11.6, "lowest_plasma_frequency_eV": 4.03, "highest_plasma_frequency_eV": 4.27, "resistivity_times_mean_free_path_along_best_axis_1e-16_ohm_m2": 10.1, "resistivity_times_mean_free_path_along_worst_axis_1e-16_ohm_m2": 12.6}, "ground_state": {"method": "r²SCAN", "program": "dft", "energy_above_hull_meV_per_atom": 26, "magnetic_order": "none"}, "notes_on_the_results": {"notes": ["The plasma frequency is 4.03 eV in the ab plane and 4.27 along c, with a root mean square of 4.11. On their own k-mesh, these sums have 0.85 states per eV and atom at the Fermi level.", "The resistivity times λ is 12.6 × 10⁻¹⁶ Ω m² in the ab plane and 10.1 along c, with a harmonic mean of 11.6."]}, "run_times": {"this_property": ["r²SCAN single point with band energies (12 atoms, 320 k-points, bands at 36 k-points): 31 s on 4 vCPUs (Intel Xeon).", "r²SCAN single point with band energies, 4 runs (12 atoms, 320 k-points): from 10 s (bands at 216 k-points) to 21 s (bands at 105 k-points) on 16 vCPUs, summing to 59 s.", "BoltzTraP2, band interpolation and Boltzmann transport, 3 runs (12 atoms): from 3 s (10 bands, 36 irreducible k-points) to 4 s (11 bands, 216 irreducible k-points) on 4 vCPUs (Intel Xeon), summing to 10 s.", "Together these used 18 vCPU-minutes."]}}